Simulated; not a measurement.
{"formula": "YPt2B", "space_group": "P6_222", "property": "surface energy and work function", "of": {"face": "(1 0 -1 0)", "terminations": ["half a plane of Pt, with YB at 0.70 Å beneath it as cut", "half a plane of Pt, with Pt at 0.70 Å beneath it as cut"]}, "method": {"name": "r²SCAN on a slab", "program": "dft", "known_error": "In our r²SCAN tests, work functions were 0.2 eV too low on average and up to 0.7 (37 faces of 16 crystals), and five elements' mean surface energies within 21% of measurement; compounds' are untested."}, "notes": ["The surface stress is rough: in our test on one face of a metal, it went from 0.8 to 1.9 N/m with the mesh and the thickness.", "The cut leaves half of one plane on each side, and a face that ends in a whole plane can have very different values.", "The cut breaks 23.6 Y–Pt (3.01 to 3.20 Å), 9.4 Pt–Pt (2.81 to 3.00 Å), 9.4 Y–B (2.97 Å) and 4.7 Pt–B (2.08 Å) bonds per nm², for the two new faces together.", "The slab's two sides differ, so its energy and stress are their means, and any pair of numbers is in the order of the terminations.", "The slab is bare and stoichiometric. A learned potential (PET-OMat) chose its cut and starting positions, from which r²SCAN relaxed it, with its middle held. A reconstruction may have been missed, and no other thickness was tried.", "The values leave out spin–orbit coupling."], "structure": {"cell": {"a": 5.322, "c": 7.963}, "sites": [["Y", "3c", 0.5, 0, 0], ["Pt", "6i", 0.1525, 0.305, 0], ["B", "3d", 0.5, 0, 0.5]], "relaxed_in": "r²SCAN", "starting_structure": "a calculated one from the Materials Project", "slab": {"atoms": 72, "thickness_A": 13.8, "surface_cell": {"a": 9.58, "b": 9.58, "gamma": 67.5}}}, "values": {"mean_surface_energy_J_per_m2": 1.83, "work_function_eV": [4.08, 4.12], "mean_tensile_surface_stress_averaged_over_directions_N_per_m": 1.7, "outer_atoms_move_out_from_slab_middle_A": [{"Pt": -0.34}, {"Pt": -0.18}]}, "ground_state": {"method": "r²SCAN", "program": "dft", "energy_above_hull_meV_per_atom": 0, "magnetic_order": "none"}, "notes_on_the_results": {"notes": ["Another cut of this face gives 1.88 J/m², as the mean of its two sides.", "Another cut of this face gives 1.95 J/m²."]}, "run_times": {"this_property": ["The learned potential PET-OMat, first guess at the structure, which DFT may not use (12 atoms): 8 s on 4 vCPUs (AMD EPYC).", "The learned potential PET-OMat, screening and relaxations of candidate slabs, 4 runs (at most 112 atoms): from 44 s (1 face) to 2.4 min (13 faces) on 16 vCPUs, summing to 5.8 min.", "r²SCAN relaxation in a fixed cell, 5 runs (cell with vacuum): from 66 s (36 atoms, 28 k-points, 5 steps) to 2.7 min (72 atoms, 16 k-points, 7 steps) on 16 vCPUs, summing to 9.7 min.", "r²SCAN single point, 7 runs: from 21 s (12 atoms, 1,089 k-points) to 7.9 min (72 atoms, 42 k-points, cell with vacuum) on 16 vCPUs, summing to 20 min.", "r²SCAN single point (12 atoms, 1,122 k-points): 5.2 min on 4 vCPUs (Intel Xeon Platinum 8488C).", "r²SCAN relaxation in a fixed cell, 2 runs (cell with vacuum, 5 steps): 82 s (48 atoms, 28 k-points) and 3.5 min (72 atoms, 14 k-points) on 16 vCPUs (AMD EPYC).", "r²SCAN single point, 2 runs: 7 s (72 atoms, 33 k-points, cell with vacuum) and 8 s (24 atoms, 561 k-points) on one H100 GPU.", "r²SCAN single point, 3 runs: from 3.6 min (48 atoms, 66 k-points, cell with vacuum) to 6.2 min (24 atoms, 594 k-points) on 4 vCPUs, summing to 14 min.", "r²SCAN single point (12 atoms, 1,155 k-points): 71 s on 16 vCPUs (Intel Xeon).", "Together these used 12 vCPU-hours and 15 s of an H100.", "These runs were for 7 cuts of its faces together."]}}